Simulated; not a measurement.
{"formula": "RuCuZn2", "space_group": "P4/mmm", "property": "relaxed structure and formation energy", "method": {"name": "r²SCAN", "program": "dft", "known_error": "On alloys and other crystals with few anions or none in our tests, it missed measured formation enthalpies by 0.05 eV per atom and volumes by 1.5% on average. Its competing phases and elements may have used any of our builds. Put on one zero, their energies agreed within 0.13 meV per atom in nine of ten, but about one magnetic run in fifty ended in another state."}, "notes": ["A learned potential took the relaxation's first steps, and DFT finished it. No distortion of lower symmetry was looked for, except any that an order of spins or orbitals brings, so the crystal may be unstable against one.", "The hull is built from a list of measured and predicted phases of these elements, in the same method. Most of those were relaxed by a learned potential and then loosely by DFT, which in a few left the potential's cell as it was.", "In our tests the cohesive energies of 22 transition metals missed by 0.4 eV per atom on average, and a compound carries its elements' errors in proportion.", "The states at the Fermi level are averaged over about 0.1 eV.", "The formation energy is relative to hcp Ru, fcc Cu and hcp Zn.", "Our list of phases has no other structure of this formula, so none was compared."], "structure": {"cell": {"a": 3.956, "c": 3.294}, "sites": [["Ru", "1a", 0, 0, 0], ["Cu", "1c", 0.5, 0.5, 0], ["Zn", "2e", 0, 0.5, 0.5]], "relaxed_in": "r²SCAN", "before_relaxation": {"source": "a calculated one from the Alexandria database", "space_group": "P4/mmm", "cell": {"a": 3.998, "c": 3.355}, "sites": [["Ru", "1a", 0, 0, 0], ["Cu", "1c", 0.5, 0.5, 0], ["Zn", "2e", 0, 0.5, 0.5]]}}, "values": {"formation_energy_eV_per_atom": -0.137, "energy_above_hull_meV_per_atom": 0, "cohesive_energy_eV_per_atom": 3.42, "band_gap_eV": 0.0, "states_at_fermi_level_per_eV_per_atom": 0.36, "unenhanced_sommerfeld_coefficient_mJ_per_K2_per_mol_of_atoms": 0.85, "density_g_per_cm3": 9.51, "volume_Å3_per_atom": 12.89, "magnetic_order": "none", "dimensions_of_bonding": 3, "is_polar": false, "nearest_neighbours_Å": {"Cu–Zn": 2.57, "Ru–Zn": 2.57}, "neighbours": {"Ru": "8 Zn at 2.57 Å and 4 Cu at 2.80 Å [cuboctahedron]", "Cu": "8 Zn at 2.57 Å and 4 Ru at 2.80 Å [cuboctahedron]", "Zn": "4 Ru at 2.57 Å, 4 Cu at 2.57 Å and 4 Zn at 2.80 Å [cuboctahedron]"}, "shortest_distances_of_other_pairs_Å": {"Ru–Ru": 3.29, "Cu–Cu": 3.29}, "lowest_mixture_of_other_formulas": [{"formula": "RuZn3", "space_group": "I4/mmm", "share_of_atoms": 0.556, "formation_energy_eV_per_atom": -0.175, "structure_is_from": "the Materials Project"}, {"formula": "Cu3Zn", "space_group": "Pm-3m", "share_of_atoms": 0.333, "formation_energy_eV_per_atom": -0.076, "structure_is_by_analogy": true}, {"formula": "Ru", "share_of_atoms": 0.111}], "energy_above_that_mixture_meV_per_atom": -15}, "notes_on_the_results": {"notes": ["The relaxed crystal is itself among the listed phases, one from Alexandria.", "No lower state came from starting with parallel or opposed spins."]}, "run_times": {"relaxation_and_ground_state": ["The learned potential PET-MAD, first guess at the structure, which DFT may not use (4 atoms): 13 s on 4 vCPUs (Intel Xeon).", "r²SCAN single point, 11 runs: from 5 s (4 atoms, 600 k-points, light settings) to 18 s (8 atoms, 384 k-points, spin-polarised, light settings) on 4 vCPUs (AMD EPYC), summing to 90 s.", "r²SCAN relaxation (4 atoms, 700 k-points, 5 steps): 11 s on 4 vCPUs (AMD EPYC).", "r²SCAN relaxation (4 atoms, 4,056 k-points, 4 steps): 10 s on 16 vCPUs (AMD EPYC).", "r²SCAN single point with band energies (4 atoms, 784 k-points, bands at 356 k-points): 9 s on 4 vCPUs (AMD EPYC).", "Together these used 11 vCPU-minutes."]}}